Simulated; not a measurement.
{"formula": "CrZnAl2", "space_group": "P4/mmm", "property": "optical response and colour of a metal", "method": {"name": "r²SCAN", "program": "dft", "known_error": "In our tests on 21 metals, its reflectance near 633 nm missed the measured one by 4 percentage points in the median, but by 19 to 28 in copper, TiN and AuAl₂, and in an earlier test by 38 in VN."}, "notes": ["The spectrum is that of independent particles, without local fields or spin–orbit coupling. The free electrons' damping isn't calculated, but taken as 0.1 eV. The transitions between bands are smeared by 0.1 eV, and their lifetimes, which would smooth peaks and dips, are left out.", "A reflectance is a flat surface's at normal incidence, and the colour is that of its mirror reflection in daylight. They and ε are means over polarisations. The film is free-standing and has that mean ε, and the sunlight is AM1.5G. The sphere is far smaller than the wavelength, and a value for a range is a mean over photon energy. The dip is the lowest clear local minimum from 390 to 750 nm, and its place is only rough.", "These are the figures of the magnetic order that is given, and can change much with that order. The plasma energy and colour can be far off if the moments are false.", "The lowest plasmon is taken as the first energy at which ε₁ rises through zero with an ε₂ under 2, or under 5 if that zero is sharp. The strongest peak of energy loss can lie far higher. Over 8 eV ε₁ often grazes zero, so the plasmon can be many eV wide, and another zero could have counted. Its energy hasn't been tested against measurement.", "The remaining notes are on the crystal's structure and ground state.", "r²SCAN puts the magnetic metals Cr, Fe and Co too low in energy beside many of their compounds, so one that has been made can seem unstable, most of all where that element is among its competing phases.", "r²SCAN can give a metal moments that are too large, or that the real one lacks, and can choose the wrong order."], "values": {"unscreened_plasma_energy_of_free_electrons_eV": 5.99, "least_unscreened_plasma_energy_over_polarisations_eV": 5.79, "polarisation_of_plasmon_and_onset": "none, as they are those of the mean ε", "lowest_plasmon_eV": 16.05, "interband_onset_eV": null, "reflectance_percent": {"450 nm": 50, "550 nm": 56, "633 nm": 53, "650 nm": 54}, "permittivity_at_633_nm": {"ε1": 0.79, "ε2": 19}, "dip_in_reflectance": {"wavelength_nm": 620, "reflectance_percent": 52}, "interband_ε2": {"0.5 eV": 33, "0.75 eV": 19, "1 eV": 16, "1.25 eV": 19, "1.5 eV": 24, "2 eV": 19, "3 eV": 14, "5 eV": 13}, "colour_CIELAB": {"L*": 79, "a*": -4, "b*": 4, "C*": 6}, "sunlight_absorbed_by_an_opaque_piece_percent": 41, "daylight_through_a_10_nm_film_percent": 21, "width_of_hyperbolic_range_eV": 0.0, "absorption_of_a_small_sphere_in_water_um2_per_um3": {"400 to 700 nm": 15, "700 to 1350 nm": 6.0}, "mean_interband_ε2_from_800_to_2500_nm": 21}, "structure": {"cell": {"a": 3.906, "c": 3.788}, "sites": [["Cr", "1a", 0, 0, 0], ["Zn", "1c", 0.5, 0.5, 0], ["Al", "2e", 0, 0.5, 0.5]], "relaxed_in": "r²SCAN", "starting_structure": "a calculated one from the Alexandria database"}, "ground_state": {"method": "r²SCAN", "program": "dft", "energy_above_hull_meV_per_atom": 31, "magnetic_order": "ferromagnetic"}, "notes_on_the_results": {"notes": ["The free electrons' plasma energy is 5.99 eV (5.8 across c and 6.4 along c). The mean ε₁ first rises through zero at 1.28 eV, but with an ε₂ of 22 that is too damped to count as a plasmon. The lowest zero that is sharp, or has little loss, is the plasmon at 16.05 eV.", "Up to 8 eV, the mean ε₂ of the transitions between bands has local peaks of 25 at 1.6 eV and 19 at 4.3 eV. It is already over 1 at 0.3 eV, the lowest energy that is looked at, so no onset is given. A clear window, in which it stays under 1 just above the plasmon, is looked for only where the plasmon lies under 5 eV.", "At 633 nm, by axis, ε is 2.6 + 20i across c and −2.9 + 17i along c. Depending on the polarisation, it reflects 52% across c and 55% along c, a contrast of 3 points.", "Between 0.5 and 5 eV, a small sphere of it in water absorbs with its most prominent peak at 3.64 eV, where its cross-section for each volume is 27 μm² per μm³ and ε is 1.0 + 12i for the polarisation that absorbs most. By 5 eV that cross-section has risen further, to 40. The sphere's plasmon needs ε₁ near −3.5 and a small ε₂.", "From 1.23 eV to 2.24 eV, ε₁ is negative for one polarisation and positive for another, and that is the widest of several such stretches. But to count as hyperbolic it has to be larger in size than ε₂ in both, and no such range is 0.05 eV wide. Within that stretch it comes nearest at 1.97 eV, where ε is 2.8 + 20i across c and −2.7 + 17i along c."]}, "run_times": {"this_property": ["r²SCAN single point with independent-particle optics (4 atoms, 3,456 k-points, 42 bands, k·p interpolation between the k-points, spin-polarised): 99 s on 4 vCPUs (Intel Xeon)."]}}